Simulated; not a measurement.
{"material": "amorphous Si₇₈B₂₂ oxynitride with 70% N", "nominal_atomic_percent": {"B": 9.17, "N": 40.83, "O": 17.5, "Si": 32.5}, "how_its_cells_were_made": "The learned potential PET-MAD-S 1.6 cooled 6 melts of about 101 atoms (starting temperature 3900 to 4300 K) at 110 to 120 K/ps, with its pressure corrected to DFT's, to 45% of their starting temperature, and then to 300 K in a few ps. VASP, in r²SCAN+rVV10 without spin, then relaxed each glass's atoms and volume at 0 K. Springs kept the hot anions from pairing. So fast a quench leaves more disorder than a real glass has, and the composition may really crystallise or unmix.", "cell": "Number 5 of 6. One cell's values scatter about the glass's.", "atoms_in_the_cell": {"B": 9, "N": 41, "O": 18, "Si": 33}, "structure": {"method": "A learned potential's quench, last relaxed in r²SCAN+rVV10 by our DFT code.", "cubic_cell_side_angstrom": 10.683, "positions_angstrom": {"B": [[7.89, 2.74, 4.36], [9.3, 1.31, 4.92], [8.83, 4.32, 0.43], [2.86, 3.05, 3.79], [2.44, 9.97, 3.2], [3.34, 8.22, 1.6], [0.49, 8.37, 0.52], [2.39, 4.44, 10.54], [6.12, 7.57, 8.05]], "N": [[8.02, 4.35, 4.36], [5.92, 8.35, 2.71], [5.72, 0.11, 1.28], [2.92, 7.09, 8.19], [10.59, 8.45, 4.33], [8.77, 7.37, 9.12], [0.19, 7.56, 1.66], [6.96, 7.42, 6.85], [5.6, 4.75, 5.73], [8.17, 1.85, 5.67], [9.76, 5.42, 0.2], [2.88, 1.6, 7.56], [3.84, 2.86, 4.75], [8.86, 3.83, 1.79], [9.14, 2.06, 3.71], [1.59, 3.75, 3.78], [4.78, 0.23, 9.22], [2.38, 9.92, 4.63], [5.45, 6.29, 8.22], [3.96, 9.59, 6.85], [0.37, 2.04, 1.5], [5.45, 1.9, 6.24], [7.96, 5.21, 7.48], [3.15, 5.52, 10.01], [8.43, 6.74, 2.87], [3.93, 4.1, 7.73], [3.09, 8.31, 0.21], [6.39, 2.72, 3.79], [2.33, 9.78, 8.67], [1.59, 4.65, 1.1], [10.52, 5.62, 3.19], [5.84, 5.87, 3.19], [0.73, 9.78, 0.3], [6.37, 8.6, 9.1], [3.51, 9.45, 2.4], [0.79, 7.36, 10.1], [2.82, 0.58, 0.42], [6.99, 2.63, 8.18], [1.15, 10.49, 2.8], [5.03, 0.0, 4.19], [7.96, 3.7, 10.13]], "O": [[10.28, 0.36, 5.18], [2.96, 2.51, 2.46], [4.3, 7.95, 4.8], [7.22, 0.67, 9.89], [2.36, 3.24, 9.89], [10.6, 5.63, 8.24], [5.35, 2.38, 10.65], [8.49, 1.02, 1.35], [1.47, 3.79, 7.45], [6.98, 0.01, 7.4], [9.67, 3.22, 8.04], [3.53, 7.05, 2.31], [9.68, 7.19, 6.43], [6.99, 6.88, 0.6], [1.28, 8.52, 6.63], [10.4, 4.41, 5.74], [7.98, 9.25, 0.5], [1.32, 6.29, 5.28]], "Si": [[7.54, 7.97, 10.2], [0.72, 4.94, 4.58], [10.01, 7.41, 3.11], [6.77, 2.45, 9.84], [5.15, 9.89, 2.64], [0.39, 7.56, 5.73], [0.34, 5.8, 1.36], [2.65, 3.03, 8.25], [4.57, 3.41, 6.27], [9.39, 2.2, 2.08], [6.4, 5.71, 6.89], [1.18, 0.5, 1.27], [4.54, 0.89, 0.14], [5.2, 1.72, 4.55], [6.98, 1.56, 6.83], [10.68, 4.26, 7.33], [2.33, 9.79, 10.31], [2.65, 8.61, 7.51], [8.2, 3.8, 8.38], [3.51, 0.19, 8.0], [7.38, 0.05, 0.76], [2.47, 7.08, 9.85], [0.64, 10.08, 4.38], [3.9, 5.67, 8.43], [8.47, 6.89, 7.46], [6.27, 10.27, 8.77], [6.87, 7.01, 2.25], [4.76, 7.23, 3.42], [10.14, 6.44, 9.56], [8.83, 5.01, 3.08], [1.51, 3.24, 2.09], [6.32, 4.46, 4.16], [3.97, 9.57, 5.16]]}}, "density": {"method": "The volume that VASP's r²SCAN+rVV10 gave after the learned potential's quench.", "known_error": "It was 4% from the measured density (root mean square) in 45 oxide glasses and dense films.", "g_per_cm3": 2.57}, "thermal_conductivity": {"method": "Calculated by the harmonic theory of Allen and Feldman, in r²SCAN+rVV10 without spin, by our plane-wave PAW DFT code. That relaxed the cell's atoms again at its volume, to 0.003 eV/Å, and found its force constants by perturbation theory, at 500 eV and Γ. They were interpolated to 4×4×4 wavevectors, with the long-ranged forces of the Born charges. A mode's diffusivity sums its couplings to the others by the heat flux, and we gave that sum's delta function a Gaussian's standard deviation of 1.9 meV, which is four spacings of the lower half of the modes. The modes have Bose–Einstein statistics, and the structure is frozen at every temperature. Anharmonicity, the long free paths of sound waves, any electrons' heat and a film's interfaces are left out.", "known_error": "It usually reads low, and it failed its check on films. For about 55 bulk oxide glasses at room temperature, it gave a median 0.8 of the measured value, and 0.65 to 1.1 for eight in ten. About a quarter of those were measured as diffusivities, which we multiplied by our own heat capacities. For 19 oxide and nitride films the median was 0.8 too, but that range was 0.5 to 1.6, and it predicted the changes between one laboratory's films no better than assuming none. In–Zn and In–Ga–Zn oxides read 0.45 to 0.75, and no oxide of Hf or Zr could be checked. Other temperatures are nearly unchecked, and the cold values can be much lower still, as Si₃N₄'s was at 100 K.", "cautions": ["Some of these results are doubtful; see the notes after them."], "at_300_k_w_per_m_k": 1.1, "along_x_y_and_z_at_300_k_w_per_m_k": [1.03, 1.15, 1.13], "by_temperature_w_per_m_k": {"100 K": 0.422, "150 K": 0.662, "200 K": 0.849, "250 K": 0.991, "300 K": 1.1, "400 K": 1.25, "500 K": 1.35, "600 K": 1.41}, "notes_on_the_results": {"cautions": ["In this cell, halving or doubling the Gaussian changes the value at 100 K by 12%."]}}, "dielectric_response": {"method": "Perturbation theory in r²SCAN+rVV10 by our DFT code, on a shifted 2×2×2 mesh, with the ions' part from the harmonic modes at Γ. One soft mode can dominate that part in a cell.", "known_error": "These weren't themselves checked against measurements. In 356 oxide cells both constants were a median 2% above those of a method in VASP, whose static constant erred by about 25% against measured oxides. That one was 1.6 to 1.8 times too high for five of nine films with much La or Zr, and only 0.4 to 0.6 of the four highest measured constants, those of Nb₂O₅, SrTa₂O₆, LaLuO₃ and a bismuth borate.", "electronic_dielectric_constant": 3.24, "static_dielectric_constant": 6.08, "mean_born_charges_e": {"B": 2.02, "N": -2.2, "O": -1.86, "Si": 3.2}}, "run_times": ["r²SCAN+rVV10 relaxation, perturbation theory with a field and Allen–Feldman sums in our DFT code (101 atoms): 386 s on 16 vCPUs (AMD EPYC)."]}